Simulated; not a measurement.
{"formula": "ScCo3Al2", "space_group": "P-3m1", "property": "Bader charges", "method": {"name": "r²SCAN, with Bader's analysis of the density", "program": "our DFT code", "known_error": "In our tests on over 100 crystals, our DFT code's and VASP's mean charges of an element differed by 0.01 e in the median, and by about 0.3 e at most, in perchlorates, where our DFT code's match a calculation with all the electrons."}, "notes": ["Sites are numbered by element in the order of the structure's list, and are given only where an element's atoms differ by 0.05 e or more.", "A Bader charge is not an oxidation state: in a salt it's usually smaller, and in an alloy it also counts how the atoms share the space.", "Our own script averages the atoms' charges, and gives any maximum of the density on a bond between two like atoms of a non-metal or metalloid to those atoms.", "Electrons between the atoms, as in an electride, count as an atom's unless the density has a maximum there.", "The remaining notes are on the crystal's structure and ground state.", "r²SCAN puts the magnetic metals Cr, Fe and Co too low in energy beside many of their compounds, so one that has been made can seem unstable, most of all where that element is among its competing phases."], "caution": "The crystal's structure or ground state is in some doubt; see the notes after the results.", "values": {"mean_charges_e": {"Sc": 1.45, "Co": -1.59, "Al": 1.67}, "charges_of_unlike_sites_e": {"Co1": -1.58, "Co2": -1.72, "Co3": -1.48, "Al1": 1.45, "Al2": 1.86, "Al3": 1.68}, "mean_basin_volumes_Å3": {"Sc": 9.3, "Co": 17.6, "Al": 6.7}}, "structure": {"cell": {"a": 4.137, "c": 10.18}, "sites": [["Sc", "2d", "1/3", "2/3", 0.1695], ["Co", "2c", 0, 0, 0.2613], ["Co", "2d", "1/3", "2/3", 0.4231], ["Co", "2d", "1/3", "2/3", 0.9145], ["Al", "1a", 0, 0, 0], ["Al", "1b", 0, 0, 0.5], ["Al", "2d", "1/3", "2/3", 0.6616]], "relaxed_in": "r²SCAN", "starting_structure": "a calculated one from the Alexandria database"}, "ground_state": {"method": "r²SCAN", "program": "our DFT code", "energy_above_hull_meV_per_atom": 21, "magnetic_order": "antiferromagnetic"}, "notes_on_the_results": {"notes": ["The remaining notes are on the crystal's structure and ground state.", "Only some starts reach its moments, and DFT often gives such a metal moments that the real one lacks, so this one's may not be real.", "In its magnetic order, a distortion strains the crystal by up to 1.0%, which is averaged out in the structure that is given."]}, "run_times": {"this_property": ["Our DFT code, r²SCAN single point with Bader charges (24 atoms, 288 k-points, spin-polarised): 2.2 min on 16 vCPUs (AMD EPYC)."]}}